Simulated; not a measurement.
{"material": "amorphous SiO₂/largely crystalline HfO₂ with an oxide layer of 75% Al and 25% Hg", "family": "dipole layers between amorphous silica and largely crystalline hafnia", "design": {"dopant": "Al", "codopant": "Hg", "share": 25}, "added_cations_1e14_per_cm2": {"Al": 5.44, "Hg": 1.81}, "method": "Learned potentials made this structure. NEP89 quenched the two films, and PET-MAD relaxed them, and then, with every mass set to 25 u, melted the middle of the stack at 5000 K, held it at 3200 K for 4.5 ps, cooled it to 1400 K in 9 ps and then to 100 K, and relaxed it. r²SCAN at 500 eV (PAW, Γ point, dipole correction) then relaxed it for up to 12 steps, towards 0.12 eV/Å. Atoms tagged 0 stayed where the potentials put them, and those tagged 2 moved as one body. The undoped stacks' and crystalline oxides' values were calculated beforehand in the DFT code, with the same PAW files. A threshold shift is the vacuum step of a blank, which is the same stack with a layer of HfO₂, less this stack's.", "check_against_measurements": "This method missed its check: for six elements, differences between mean shifts were 0.32 V off, where 0.25 was allowed and predicting no change gives 0.44. That supports a large change's direction, and not its size. The other quantities are unchecked. Measured with Al alone, in other stacks: +40 mV for each 10¹⁴/cm² (Suarez-Segovia et al., IEEE Electron Device Letters), and +0.12 V for 0.56 nm of its oxide (Zheng et al., IEEE Transactions on Electron Devices, 2022). No measured shift was compared for Hg.", "limits": "There is no silicon channel, gate metal or fixed charge, and the layer was put at the interface by hand. The potentials have no explicit long-range electrostatics. PET-MAD's energies favour large dipoles more than r²SCAN's do, so it probably exaggerates differences between layers. The slab's free faces can set its gap. The melt's height is fixed by an assumed volume for each oxide, which the added thickness mostly repeats.", "note": "This is one small glass. Its step scatters from glass to glass by 0.6 to 1.2 V, depending on the layer, so only the mean of many is a prediction. A state's shares are as the DFT code divides it among the atoms, and another division would give other shares.", "zero_of_the_shifts": "The blank only adds HfO₂ to HfO₂, which should shift nothing, yet its vacuum step lies 0.26 ± 0.05 V from that of the stack with no layer, for an unknown cause. So the zero of these shifts is unsure by about that much, and those from the blank were mostly more negative than the measured ones.", "threshold_shift_of_all_cells_V": {"mean": -0.363, "standard_error": 0.088, "cells": 101, "mean_from_the_stack_with_no_layer": -0.082}, "r2SCAN": {"vacuum_step_hafnia_less_silica_eV": 0.437, "slab_gap_eV": 2.334, "highest_filled_state_shares": {"O": 0.96, "Si": 0.0, "Hf": 0.04, "Al": 0.0, "Hg": 0.0}, "lowest_empty_state_shares": {"O": 0.56, "Si": 0.02, "Hf": 0.04, "Al": 0.03, "Hg": 0.35}, "threshold_shift_V": -1.996, "largest_force_left_eV_per_angstrom": 0.057, "dopants": {"Al": {"effective_coordination_number": 4.01, "oxygen_bond_angstrom": 1.779, "share_of_its_oxygens_on_Si": 0.43, "share_of_its_oxygens_on_Hf": 0.7}, "Hg": {"effective_coordination_number": 2.22, "oxygen_bond_angstrom": 2.054, "share_of_its_oxygens_on_Si": 0.5, "share_of_its_oxygens_on_Hf": 0.75}}, "Si_O_Si_bridges": 40, "oxygens_on_one_Si": 17, "O_O_bonds": 0}, "structure_from_the_learned_potentials": {"cell_angstrom": [10.5, 10.5, 29.0], "elements": "O O Si O O O O Si Si O O Si O O O Si O O Si Si Si O O Si O O O Si O O Si Si O O O O O Si Si O O O Si Si O O Si O O Si O O O O O O O O O Si O Si Si O O O O Si Si O O Si O Hf O Hf O Hf Hf O O Hf Hf O O O O Hf O O O O O O O Hf O Hf O Hf O Hf O O Hf O O Hf O O O Hf O Hf O O O O O Hf O O O Hf O O O O Hf Hf O Hf Hf Hf O O O Hf O O O O O Hf O Al Hg O Al O Al Al O O O O Al O Al O Hg O O", "tags": "0111010001010011100100100000110011000100101011101110101000011010111101111122111211212222112221121111121221112222222211111211121212211212222112221111111111111111111", "positions_angstrom": [[2.293, 9.936, 7.374], [7.248, 0.174, 10.607], [6.133, 6.78, 12.432], [3.033, 5.576, 10.877], [10.026, 10.475, 7.579], [9.373, 9.407, 11.618], [7.614, 9.796, 6.27], [3.198, 8.731, 6.779], [0.568, 2.601, 8.847], [5.816, 2.354, 12.651], [9.346, 1.275, 5.482], [4.534, 1.937, 11.716], [1.461, 1.271, 8.855], [9.196, 4.045, 5.614], [9.424, 6.798, 12.148], [7.137, 6.446, 9.695], [4.72, 6.264, 13.014], [6.15, 9.936, 8.426], [1.002, 10.329, 8.273], [8.759, 6.563, 13.6], [3.392, 6.002, 7.656], [3.493, 7.612, 7.932], [8.664, 8.04, 14.361], [0.441, 7.893, 5.979], [5.853, 1.203, 6.464], [0.282, 7.858, 7.621], [1.754, 5.787, 7.722], [6.083, 5.442, 6.921], [8.317, 5.377, 10.17], [4.752, 0.692, 10.692], [0.398, 6.431, 8.431], [9.341, 2.633, 6.403], [10.397, 4.479, 11.751], [3.949, 3.171, 10.839], [2.081, 8.043, 5.707], [0.166, 2.857, 7.305], [4.703, 9.292, 6.298], [3.105, 4.233, 9.958], [6.062, 10.117, 6.809], [10.09, 9.16, 5.398], [2.296, 5.242, 13.328], [6.029, 2.026, 8.925], [3.222, 6.127, 12.368], [9.2, 10.286, 6.174], [0.783, 9.571, 9.743], [1.656, 3.682, 9.495], [0.26, 10.008, 11.205], [9.614, 5.577, 7.835], [0.381, 1.103, 11.646], [3.505, 6.979, 18.425], [9.923, 2.676, 9.996], [6.267, 6.156, 8.364], [2.782, 7.676, 12.399], [4.55, 5.86, 6.454], [3.367, 1.612, 12.884], [10.116, 6.56, 5.467], [7.469, 5.895, 6.148], [5.995, 3.833, 6.925], [8.076, 2.392, 7.382], [6.043, 0.559, 9.648], [6.047, 6.333, 10.899], [9.087, 5.544, 6.259], [10.173, 2.694, 11.659], [3.85, 4.76, 8.625], [1.352, 9.658, 12.434], [1.038, 7.77, 14.44], [7.795, 7.898, 9.735], [2.039, 8.57, 13.48], [6.465, 2.39, 7.407], [8.735, 2.578, 12.374], [0.3, 6.442, 10.016], [9.682, 5.732, 10.955], [4.443, 1.71, 18.848], [7.954, 3.412, 19.085], [4.585, 0.477, 21.593], [8.077, 1.739, 23.172], [0.985, 0.843, 18.603], [0.94, 2.652, 19.556], [1.173, 9.247, 18.986], [6.323, 2.89, 23.6], [2.119, 1.26, 15.68], [0.208, 1.128, 16.65], [9.824, 4.324, 22.069], [9.802, 3.715, 19.955], [4.585, 5.727, 21.587], [9.83, 0.448, 23.546], [1.074, 0.482, 21.588], [4.579, 6.986, 23.169], [6.574, 6.23, 16.608], [8.558, 4.889, 17.737], [9.833, 8.14, 23.598], [8.081, 8.455, 21.785], [4.582, 8.454, 21.78], [3.953, 5.449, 18.564], [9.684, 7.043, 16.739], [4.578, 1.739, 23.172], [6.423, 9.908, 19.8], [4.571, 10.332, 19.227], [7.444, 3.77, 15.217], [5.588, 8.078, 16.871], [4.322, 9.959, 17.116], [1.075, 1.74, 23.17], [2.874, 9.652, 14.372], [1.074, 3.206, 21.779], [1.077, 6.99, 23.165], [6.363, 4.088, 20.05], [1.44, 9.404, 16.881], [10.235, 8.653, 15.74], [6.334, 0.449, 23.543], [4.577, 3.201, 21.777], [2.827, 5.697, 23.531], [9.83, 9.576, 22.072], [8.073, 5.732, 21.588], [2.826, 4.32, 22.066], [8.075, 3.205, 21.781], [1.069, 5.73, 21.585], [3.666, 7.188, 16.722], [5.963, 8.683, 15.098], [6.195, 3.544, 17.728], [7.517, 2.233, 13.806], [2.795, 9.775, 19.939], [2.828, 8.137, 23.597], [4.679, 8.036, 18.823], [4.633, 3.65, 19.155], [7.452, 8.268, 17.876], [6.328, 5.697, 23.545], [9.841, 9.323, 19.834], [6.328, 8.139, 23.602], [1.464, 0.954, 13.629], [6.333, 9.572, 22.074], [8.085, 0.482, 21.59], [9.617, 4.087, 16.12], [8.224, 10.03, 18.909], [6.326, 4.324, 22.071], [7.5, 0.327, 14.073], [9.825, 2.891, 23.598], [2.828, 0.448, 23.539], [8.079, 6.987, 23.173], [2.826, 2.888, 23.597], [9.449, 2.256, 15.473], [0.221, 3.037, 17.576], [1.08, 8.456, 21.775], [9.824, 5.698, 23.541], [2.831, 9.572, 22.072], [1.027, 4.336, 15.379], [8.129, 6.646, 17.418], [3.95, 3.007, 14.392], [9.628, 5.366, 14.276], [2.906, 10.148, 16.097], [8.227, 1.507, 18.684], [6.198, 4.492, 16.262], [7.193, 9.149, 14.018], [9.417, 10.04, 17.116], [2.634, 3.568, 19.825], [2.009, 7.419, 18.818], [0.101, 10.493, 14.738], [7.808, 9.097, 10.973], [6.721, 8.385, 12.398], [0.7, 4.566, 13.578], [4.549, 4.399, 15.65], [2.469, 5.67, 15.973], [7.237, 6.051, 13.375], [0.72, 2.821, 13.135]]}, "structure_after_r2SCAN": {"cell_angstrom": [10.5, 10.5, 29.0], "elements": "O O Si O O O O Si Si O O Si O O O Si O O Si Si Si O O Si O O O Si O O Si Si O O O O O Si Si O O O Si Si O O Si O O Si O O O O O O O O O Si O Si Si O O O O Si Si O O Si O Hf O Hf O Hf Hf O O Hf Hf O O O O Hf O O O O O O O Hf O Hf O Hf O Hf O O Hf O O Hf O O O Hf O Hf O O O O O Hf O O O Hf O O O O Hf Hf O Hf Hf Hf O O O Hf O O O O O Hf O Al Hg O Al O Al Al O O O O Al O Al O Hg O O", "tags": "0111010001010011100100100000110011000100101011101110101000011010111101111122111211212222112221121111121221112222222211111211121212211212222112221111111111111111111", "positions_angstrom": [[2.293, 9.936, 7.374], [7.123, 0.149, 10.66], [5.92, 6.676, 12.377], [2.93, 5.529, 10.857], [10.026, 10.475, 7.579], [9.247, 9.277, 11.524], [7.614, 9.796, 6.27], [3.198, 8.731, 6.779], [0.568, 2.601, 8.847], [5.624, 2.2, 12.617], [9.346, 1.275, 5.482], [4.365, 1.821, 11.66], [1.461, 1.271, 8.855], [9.196, 4.045, 5.614], [9.261, 6.724, 12.111], [7.055, 6.39, 9.728], [4.518, 6.176, 12.98], [6.15, 9.936, 8.426], [1.002, 10.329, 8.273], [8.528, 6.457, 13.523], [3.392, 6.002, 7.656], [3.493, 7.612, 7.932], [8.355, 7.926, 14.27], [0.441, 7.893, 5.979], [5.853, 1.203, 6.464], [0.282, 7.858, 7.621], [1.754, 5.787, 7.722], [6.083, 5.442, 6.921], [8.239, 5.315, 10.12], [4.616, 0.628, 10.577], [0.398, 6.431, 8.431], [9.341, 2.633, 6.403], [10.241, 4.405, 11.715], [3.853, 3.106, 10.802], [2.081, 8.043, 5.707], [0.166, 2.857, 7.305], [4.703, 9.292, 6.298], [3.066, 4.208, 9.935], [6.062, 10.117, 6.809], [10.09, 9.16, 5.398], [2.062, 5.116, 13.278], [6.029, 2.026, 8.925], [3.014, 6.026, 12.373], [9.2, 10.286, 6.174], [0.753, 9.537, 9.706], [1.612, 3.706, 9.453], [0.117, 9.917, 11.14], [9.614, 5.577, 7.835], [0.171, 0.998, 11.588], [3.006, 6.807, 18.266], [9.877, 2.638, 9.942], [6.267, 6.156, 8.364], [2.546, 7.559, 12.399], [4.55, 5.86, 6.454], [3.141, 1.459, 12.759], [10.116, 6.56, 5.467], [7.469, 5.895, 6.148], [5.995, 3.833, 6.925], [8.076, 2.392, 7.382], [5.979, 0.554, 9.641], [5.904, 6.197, 10.856], [9.087, 5.544, 6.259], [9.999, 2.602, 11.614], [3.85, 4.76, 8.625], [1.175, 9.56, 12.374], [0.709, 7.653, 14.345], [7.657, 7.855, 9.78], [1.765, 8.45, 13.449], [6.465, 2.39, 7.407], [8.536, 2.49, 12.279], [0.23, 6.414, 10.014], [9.589, 5.68, 10.922], [3.867, 1.514, 18.709], [7.411, 3.218, 18.917], [4.02, 0.111, 21.432], [7.512, 1.373, 23.011], [0.457, 0.649, 18.492], [0.414, 2.455, 19.418], [0.636, 9.043, 18.874], [5.758, 2.524, 23.44], [1.756, 1.127, 15.638], [-0.22, 0.96, 16.515], [9.258, 3.959, 21.909], [9.25, 3.465, 19.8], [4.019, 5.361, 21.426], [9.265, 0.083, 23.385], [0.508, 0.116, 21.428], [4.014, 6.621, 23.008], [6.146, 6.084, 16.494], [8.102, 4.728, 17.604], [9.268, 7.774, 23.438], [7.515, 8.089, 21.625], [4.017, 8.088, 21.62], [3.397, 5.25, 18.338], [9.265, 6.903, 16.636], [4.013, 1.373, 23.011], [5.901, 9.679, 19.649], [4.049, 10.151, 19.171], [7.11, 3.657, 15.121], [5.15, 7.929, 16.786], [3.95, 9.788, 17.044], [0.509, 1.374, 23.01], [2.576, 9.53, 14.357], [0.509, 2.84, 21.618], [0.511, 6.624, 23.005], [5.8, 3.782, 19.892], [1.044, 9.279, 16.789], [9.881, 8.504, 15.661], [5.768, 0.083, 23.383], [4.012, 2.835, 21.616], [2.261, 5.331, 23.37], [9.265, 9.211, 21.912], [7.508, 5.367, 21.428], [2.26, 3.954, 21.906], [7.509, 2.84, 21.62], [0.503, 5.364, 21.425], [3.231, 7.064, 16.571], [5.61, 8.546, 15.023], [5.689, 3.369, 17.546], [7.361, 2.083, 13.758], [2.263, 9.517, 19.79], [2.262, 7.771, 23.436], [4.184, 7.824, 18.722], [4.089, 3.456, 18.961], [7.01, 8.101, 17.768], [5.763, 5.331, 23.384], [9.29, 9.083, 19.691], [5.762, 7.773, 23.442], [1.216, 0.822, 13.592], [5.768, 9.206, 21.914], [7.52, 0.116, 21.429], [9.215, 3.953, 16.015], [7.702, 9.857, 18.803], [5.761, 3.958, 21.91], [7.25, 0.176, 14.007], [9.26, 2.525, 23.438], [2.262, 0.082, 23.378], [7.514, 6.621, 23.012], [2.261, 2.523, 23.436], [9.086, 2.126, 15.254], [-0.273, 2.85, 17.442], [0.514, 8.091, 21.614], [9.258, 5.332, 23.38], [2.265, 9.207, 21.911], [0.68, 4.135, 15.322], [7.702, 6.493, 17.301], [3.665, 2.893, 14.222], [9.369, 5.248, 14.2], [2.527, 10.022, 16.07], [7.689, 1.324, 18.498], [5.806, 4.36, 16.117], [6.868, 9.021, 13.992], [8.995, 9.875, 16.97], [2.098, 3.38, 19.678], [1.49, 7.224, 18.611], [-0.211, 10.355, 14.611], [7.634, 9.05, 11.005], [6.479, 8.286, 12.344], [0.459, 4.442, 13.54], [4.178, 4.318, 15.449], [2.069, 5.493, 15.917], [7.024, 5.924, 13.284], [0.518, 2.707, 13.067]]}, "run_times": ["melt and quench of 2 cells with the learned potential PET-MAD, 64 runs (163 atoms): 2,232 to 5,127 s each on 4 vCPUs (AMD EPYC, Intel Xeon).", "r²SCAN relaxation, 123 runs (163 atoms): 96 to 1,731 s each on 16 vCPUs (AMD EPYC, Intel Xeon).", "HSE06 single point, 3 runs (163 atoms): 412 to 767 s each on 16 vCPUs (AMD EPYC, Intel Xeon)."]}